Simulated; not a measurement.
{"property": "migration barrier of a dopant or an impurity", "host": "ZrSiO4", "host_structure": "zircon-type", "guest": "P", "defect": "interstitial P", "charge": 5, "unpaired_electrons": 0, "choice_of_charge": "A rough first look in r²SCAN tried the charges +5, +3, +1 and −1. This one was taken as the lowest of those over part of the gap. It needn't be the stable one at a given Fermi level.", "definition": "The highest point of the lowest path that was found on which the guest can travel without end in at least one direction, counted from the defect's lowest form (a form is a relaxed local minimum), at a fixed charge and spin. As for diffusion in equilibrium, the path needn't pass through that form, though a guest that starts there has to get out of it first. The guest may take a host atom's site while that atom stays beside it (within 3.3 Å for the lowest form, unless the path has a lower one, and about 4.7 Å on the way, or 0.3 Å more in the larger cell). It leaves out the energy to form the defect, and any trapping at others.", "method": "Plane-wave PAW DFT in our DFT code, on the host's r²SCAN lattice, with the supercell fixed and all atoms free. Forms were relaxed from many starts and joined by climbing-image elastic bands, in r²SCAN at 420 eV, in 96 sites with one mean-value k-point. The search then went on from its low forms and hops in 324 sites with the Γ point. In all it took 201 relaxations and 201 bands in r²SCAN. r²SCAN's barrier is from single points on the deciding structures, at 520 eV with one mean-value k-point. HSE06's adds to each of those the change from r²SCAN to HSE06 in the 96-site cell, where both relaxed the forms and the bands. HSE06 had no search of its own. The barrier has no spin polarisation. Single points at 420 eV, with the searches' k-points, then tested the lowest form and the highest saddle against r²SCAN's triplet and, if that lay under 2.5 eV above, against a start with opposite spins. Warnings about magnetism can come from those. A charged cell has a uniform background, and no correction, which would nearly cancel in a barrier. There is no zero-point, thermal, spin–orbit or added dispersion term.", "known_errors": "Against measured barriers of interstitials, r²SCAN missed 13 in covalent semiconductors, mostly silicon, by 0.11 eV on average (at worst 0.75 too low); 5 of H, Li and He in TiO₂, SnO₂ and In₂O₃ by 0.42 eV on average (at worst 1.15 too low); and 10 loosely measured ones, most in nitrides, by 0.43 eV on average (at worst 1.15 too low). HSE06 did about as well. None was of a halogen or in HfO₂, ZrO₂ or Al₂O₃, and a measured barrier can include trapping or be along a harder direction. The search can miss a lower form or path. A second one, with other random starts and twice the effort, moved 3 of 97 barriers by over 0.1 eV. VASP, on the same structures, came within 0.02 eV of 18 r²SCAN barriers of closed-shell defects in hosts with a gap, on average, and 0.11 at worst.", "doubts": ["Some of these results are doubtful; see the notes after them."], "migration_barrier_eV": {"r2SCAN": 1.52, "HSE06": 1.48}, "r2SCAN_barrier_is_for_travel": "along [0 0 1]", "directions": {"about": "These are r²SCAN's as relaxed, and those by extent count from form A. Directions and planes are in the conventional cell, and stand for their equivalents, which together may span more dimensions than one path does. All but the lowest had a lighter search, and so are upper bounds.", "r2SCAN_barriers_by_extent_of_travel_eV": {"along [0 0 1]": 1.52, "in all three dimensions": 1.61}}, "path": {"about": "Structures and energies here are r²SCAN's as relaxed, before the final single points, and energies count from form A. A letter stands for all of a form's copies by symmetry, and a hop may be taken either way. Up to five of the lowest forms are listed, with those on the path. Other atoms than those named may lie well off their sites.", "forms": {"A": {"r2SCAN_energy_eV": 0.0, "is": "P between the sites. Nearest to the guest are 4 O at 1.50 to 1.60 Å."}, "B": {"r2SCAN_energy_eV": 0.28, "is": "P between the sites. Nearest to the guest are 4 O at 1.55 Å."}, "C": {"r2SCAN_energy_eV": 0.29, "is": "P on a site of Si, with a displaced Si atom 3.3 Å from it. Nearest to the guest are 4 O at 1.52 to 1.62 Å."}, "D": {"r2SCAN_energy_eV": 0.44, "is": "P on a site of Si, with a displaced Si atom 2.8 Å from it. Nearest to the guest are 4 O at 1.50 to 1.66 Å."}, "E": {"r2SCAN_energy_eV": 0.67, "is": "P between the sites. Nearest to the guest are 4 O at 1.51 to 1.63 Å."}, "F": {"r2SCAN_energy_eV": 0.71, "is": "P between the sites, with a displaced Si atom 3.5 Å from it. Nearest to the guest are 4 O at 1.51 to 1.63 Å."}}, "hops": [{"hop": 1, "between": ["F", "A"], "largest_moves": "P by 0.9 Å, Si by 0.8 Å and O by 0.8 Å", "r2SCAN_energies_along_it_eV": [0.71, 0.99, 1.52, 0.86, 0.77, 0.53, 0.0], "is_the_highest": true}, {"hop": 2, "between": ["F", "B"], "largest_moves": "Si by 1.3 Å", "r2SCAN_energies_along_it_eV": [0.71, 0.96, 1.11, 1.28, 1.46, 0.7, 0.28]}], "a_sequence_of_hops_that_repeats": [1, 2, 2, 1], "at_the_highest_saddle": "Nearest to the guest are 3 O at 1.53 to 1.56 Å and 2 O at 1.89 to 1.99 Å."}, "r2SCAN_as_relaxed_by_sites_in_the_supercell_eV": {"96": 1.69, "324": 1.52, "96, for the larger cell's form and saddle": 1.82}, "structures": {"about": "The cells are the host's r²SCAN ones. The atoms are those within 4.5 Å of the guest, in Å from it, as r²SCAN relaxed them. The saddle needn't lie beside the lowest form.", "space_group": "I4_1/amd (141)", "conventional_cell_ang": [[6.624, 0.0, 0.0], [0.0, 6.624, 0.0], [0.0, 0.0, 5.988]], "supercell_ang": [[-9.935, 9.935, 8.982], [9.935, -9.935, 8.982], [9.935, 9.935, -8.982]], "lowest_form": ["P 0.00 0.00 0.00", "O 0.02 -1.06 1.07", "O 1.05 -0.02 -1.07", "O 0.06 1.50 0.56", "O -1.50 -0.06 -0.56", "Si -1.93 -1.46 -1.56", "Si 1.46 1.93 1.56", "O -2.10 0.75 1.86", "O -0.75 2.10 -1.86", "Zr -2.14 -1.42 1.66", "Zr 1.42 2.14 -1.66", "O -0.72 -1.50 -2.59", "O 1.50 0.72 2.59", "Zr -2.18 2.18 0.00", "O -2.01 -2.49 -0.34", "O 2.49 2.01 0.34", "O 1.51 -2.59 -1.15", "O 2.60 -1.51 1.15", "Zr 1.36 -1.33 3.09", "Zr 1.33 -1.36 -3.09", "Si 2.60 -2.60 0.00", "O -0.79 -1.31 3.43", "O 1.31 0.79 -3.43", "Si -2.01 1.95 2.97", "Si -1.95 2.01 -2.97", "O -3.19 1.97 -1.90", "O -1.97 3.19 1.89", "O -3.19 -1.24 -2.50", "O 1.24 3.19 2.50", "O 1.13 -3.36 2.57", "O 3.36 -1.13 -2.58", "O -4.08 -1.26 1.05", "O 1.26 4.08 -1.05", "O -1.97 -3.44 1.96", "O 3.45 1.97 -1.96"], "highest_saddle": ["P 0.00 0.00 0.00", "O -0.12 -0.96 -1.18", "O -1.33 0.24 0.74", "O 1.53 0.27 0.08", "O -0.22 1.71 -0.78", "O 0.38 -1.08 1.63", "O 0.60 2.29 1.57", "Zr 1.97 -1.14 -1.89", "Si 1.87 -1.78 1.57", "O -1.73 -2.40 0.81", "Zr -1.54 2.35 1.27", "Zr 1.98 2.34 -0.37", "O 2.03 -2.41 0.11", "O 1.96 0.98 -2.27", "Si -1.50 2.10 -1.83", "Zr -1.52 -1.10 2.67", "O -2.76 -1.29 -1.52", "O -1.58 0.91 -2.91", "O -2.65 2.24 -0.71", "O -1.46 1.01 3.09", "Si -2.78 -2.39 -0.37", "O 3.00 -0.88 2.26", "Zr -1.50 -1.11 -3.41", "O 0.62 -1.08 -3.71", "Si 1.83 2.27 2.63", "O 3.06 2.24 1.57", "O 1.78 1.05 3.73", "O -3.54 -0.91 2.23", "O 3.95 -1.03 -1.39", "O 1.82 -3.20 -2.27", "Si 1.87 2.20 -3.34", "O 1.75 -2.82 2.96", "O 1.82 3.42 -2.25", "O -0.28 -4.42 -0.73", "O -1.30 -3.14 -2.93", "O -3.58 2.20 1.60"]}, "notes_on_the_results": {"doubts": ["r²SCAN's barrier changed by -0.30 eV from the smaller supercell to the larger, so it may not be converged in the cell's size.", "In r²SCAN a form with the displaced host atom further from the guest, or the host further rearranged, lies up to 0.6 eV below the lowest compact form. It isn't the zero here, so the barrier may be too low by that much, or the defect may break up before it travels."]}, "warnings_in_any_run_including_those_set_aside": {"cutoff_below_recommended": "The cutoff of 420 eV is below the recommended 500 eV.", "lost_moment": "An atom or the cell lost its initial magnetic moment.", "changed_orbitals": "An atom's p, d or f electrons moved to other orbitals or atoms between two SCF runs.", "neb_end_point": "The first end point is at least 0.065 eV higher than another geometry on the same side of the energy maximum, so the barrier from this end point is underestimated.", "barrier_in_doubt": "The path is highest at an end point, so it has no barrier, to the accuracy of force_tolerance."}, "run_times": ["a first look at one charge, with several r²SCAN relaxations side by side, in our DFT code (97 atoms): 324 s on 16 vCPUs (AMD EPYC).", "a stretch of the search, which is many r²SCAN relaxations and elastic bands, in our DFT code, 5 runs (97 to 325 atoms): 363 to 6,353 s each on 16 vCPUs (AMD EPYC).", "r²SCAN single point, in our DFT code, 2 runs (97 atoms): 20 to 27 s each on 16 vCPUs (AMD EPYC).", "r²SCAN single point, at the higher cutoff and on the finer mesh, in our DFT code, 5 runs (325 atoms): 94 to 105 s each on 16 vCPUs (AMD EPYC).", "relaxations in r²SCAN and then in HSE06, in our DFT code (97 atoms): 78 s on 16 vCPUs (AMD EPYC).", "elastic bands in r²SCAN and then in HSE06, with their ends' relaxations, in our DFT code, 4 runs (97 atoms): 264 to 441 s each on 16 vCPUs (AMD EPYC).", "HSE06 single point, in our DFT code (97 atoms): 53 s on 16 vCPUs (AMD EPYC).", "r²SCAN single points that test a closed shell against spin-polarised states, in our DFT code, 3 runs (97 to 325 atoms): 72 to 385 s each on 16 vCPUs (AMD EPYC)."]}